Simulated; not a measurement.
{"formula": "Re2N", "space_group": "P6_3/mmc", "property": "electric field gradients and quadrupole couplings", "method": {"name": "r²SCAN", "program": "dft", "known_error": "In our tests on 74 crystals, 83 quadrupole couplings of various elements lay typically 10% from the measured ones, and within 25% four times in five, though small ones can be far off."}, "notes": ["The gradients are for atoms at rest. Vzz is the tensor's principal value of largest size. A coupling is the size of eQVzz/h, for the isotope's tabulated quadrupole moment Q (Stone, IAEA, INDC(NDS)-0833, 2021). The gradients are calculated with harder PAW data than usual, which can change the gradients at elements other than Re by about a tenth.", "Spin–orbit coupling is left out, which can move the gradients at and beside Re. In our tests it moved some heavy elements' by next to nothing, and Bi's in Bi₂Se₃ by over half."], "caution": "Some of these results are doubtful; see the notes after them.", "structure": {"cell": {"a": 2.839, "c": 9.808}, "sites": [["Re", "4f", "1/3", "2/3", 0.6054], ["N", "2c", "1/3", "2/3", 0.25]], "relaxed_in": "r²SCAN", "starting_structure": "a calculated one from the Materials Project"}, "values": {"sites": {"Re": {"Vzz_1e21_V_per_m2": -4.36, "asymmetry": 0.0, "Vzz_axis": "along c", "isotope": "187Re", "quadrupole_coupling_size_MHz": 204, "highest_NQR_line_MHz": 61.3}, "N": {"Vzz_1e21_V_per_m2": 1.96, "asymmetry": 0.0, "isotope": "14N", "quadrupole_coupling_size_MHz": 0.968, "highest_NQR_line_MHz": 0.726}}}, "ground_state": {"method": "r²SCAN", "program": "dft", "energy_above_hull_meV_per_atom": 41, "magnetic_order": "none"}, "notes_on_the_results": {"notes": ["By Löwdin's projections, Re's d orbitals hold 5.79 electrons, and dxy + dx²−y² − (dxz + dyz)/2 − dz² is +0.14, with z along the axis of Vzz. These counts move charge from anions to cations, so they compare only between sites with like neighbours, and to about 0.03 electron. A positive imbalance makes Vzz more positive, but uneven p orbitals, which aren't counted, often outweigh it.", "At N, a coarser mesh of k-points may change the gradient by up to a quarter, or by 0.04 × 10²¹ V/m² where it is small."]}, "run_times": {"this_property": ["r²SCAN single point with electric field gradients (6 atoms, 7,569 k-points, 800 eV cutoff): 19 s on 16 vCPUs (AMD EPYC).", "r²SCAN single point with electric field gradients (6 atoms, 3,388 k-points, 800 eV cutoff): 36 s on 4 vCPUs (AMD EPYC).", "r²SCAN single point (6 atoms, 1,445 k-points): 7 s on 4 vCPUs (AMD EPYC).", "Together these used 7.9 vCPU-minutes."]}}